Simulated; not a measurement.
{"formula": "Sc2SeS", "space_group": "P6_3/mmc", "property": "relaxed structure and formation energy", "method": {"name": "r²SCAN", "program": "dft", "known_error": "On compounds other than oxides and halides in our tests, it missed measured formation enthalpies by 0.06 eV per atom and volumes by 1.6% on average. Its competing phases and elements may have used one too. Put on one zero, their energies agreed within 0.13 meV per atom in nine of ten, but about one magnetic run in fifty ended in another state."}, "notes": ["A learned potential took the relaxation's first steps, and DFT finished it. No distortion of lower symmetry was looked for, except any that an order of spins or orbitals brings, so the crystal may be unstable against one.", "The hull is built from a list of measured and predicted phases of these elements, in the same method. Most of those were relaxed by a learned potential and then loosely by DFT, which in a few left the potential's cell as it was.", "In our tests the cohesive energies of 22 transition metals missed by 0.4 eV per atom on average, and a compound carries its elements' errors in proportion.", "The states at the Fermi level are averaged over about 0.1 eV.", "The formation energy is relative to hcp Sc (ferromagnetic in r²SCAN, unlike the real metal; the moments lower it by about 40 meV per atom), trigonal Se and orthorhombic S₈."], "caution": "Some of these results are doubtful; see the notes after them.", "structure": {"cell": {"a": 3.722, "c": 12.607}, "sites": [["Sc", "4f", "1/3", "2/3", 0.6101], ["Se", "2c", "1/3", "2/3", 0.25], ["S", "2a", 0, 0, 0]], "relaxed_in": "r²SCAN", "before_relaxation": {"source": "a guess, made by putting other elements into another crystal's structure, and relaxing or resizing it with learned potentials", "space_group": "P6_3/mmc", "cell": {"a": 3.728, "c": 12.586}, "sites": [["Sc", "4f", "1/3", "2/3", 0.6116], ["Se", "2c", "1/3", "2/3", 0.25], ["S", "2a", 0, 0, 0]]}}, "values": {"formation_energy_eV_per_atom": -2.017, "energy_above_hull_meV_per_atom": 0, "cohesive_energy_eV_per_atom": 5.4, "band_gap_eV": 0.0, "states_at_fermi_level_per_eV_per_atom": 0.35, "unenhanced_sommerfeld_coefficient_mJ_per_K2_per_mol_of_atoms": 0.83, "density_g_per_cm3": 4.41, "volume_Å3_per_atom": 18.91, "magnetic_order": "none", "dimensions_of_bonding": 3, "is_polar": false, "nearest_neighbours_Å": {"Sc–S": 2.56, "Sc–Se": 2.78}, "neighbours": {"Sc": "3 S at 2.56 Å, 3 Se at 2.78 Å and 4 Sc (3 at 3.51 and 1 at 3.53 Å) [ScS₃Se₃ octahedron, angles 84 to 93°]", "Se": "6 Sc at 2.78 Å", "S": "6 Sc at 2.56 Å"}, "lowest_mixture_of_other_formulas": [{"formula": "Sc4SeS3", "space_group": "P6_3/mmc", "share_of_atoms": 0.667, "formation_energy_eV_per_atom": -2.059, "structure_is_by_analogy": true}, {"formula": "ScSe", "space_group": "P6_3/mmc", "share_of_atoms": 0.333, "formation_energy_eV_per_atom": -1.836, "structure_is_by_analogy": true}], "energy_above_that_mixture_meV_per_atom": -33}, "notes_on_the_results": {"notes": ["The ScSe in the mixture lies 33 meV per atom below a measured form, which is in space group Fm-3m (COD 1537916).", "Learned potentials relaxed some other structures of this formula and put them higher, and DFT didn't calculate them, so one may still be lower. The nearest is in space group R3m, and is estimated to lie about 35 meV per atom higher.", "The relaxed crystal is itself among the listed phases, one built by analogy with a form of Sc₂CSe.", "No lower state came from starting with parallel spins."]}, "run_times": {"relaxation_and_ground_state": ["The learned potential PET-MAD, first guess at the structure, which DFT may not use (8 atoms): 10 s on 4 vCPUs (Intel Xeon).", "r²SCAN single point, 5 runs (8 atoms): from 6 s (72 k-points, spin-polarised) to 9 s (676 k-points) on 4 vCPUs (AMD EPYC), summing to 36 s.", "r²SCAN relaxation (8 atoms, 300 k-points, 4 steps): 8 s on 4 vCPUs (AMD EPYC).", "r²SCAN single point with band energies (8 atoms, 484 k-points, bands at 144 k-points): 11 s on 4 vCPUs (AMD EPYC).", "Together these used 4.3 vCPU-minutes."]}}